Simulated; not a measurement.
{"formula": "LaAg6Ga2", "space_group": "P4/mmm", "property": "optical response and colour of a metal", "method": {"name": "r²SCAN", "program": "dft", "known_error": "In our tests on 21 metals, its reflectance near 633 nm missed the measured one by 4 percentage points in the median, but by 19 to 28 in copper, TiN and AuAl₂, and in an earlier test by 38 in VN."}, "notes": ["The spectrum is that of independent particles, without local fields or spin–orbit coupling. The free electrons' damping isn't calculated, but taken as 0.1 eV. The transitions between bands are smeared by 0.1 eV, and their lifetimes, which would smooth peaks and dips, are left out.", "A reflectance is a flat surface's at normal incidence, and the colour is that of its mirror reflection in daylight. They and ε are means over polarisations. The film is free-standing and has that mean ε, and the sunlight is AM1.5G. The sphere is far smaller than the wavelength, and a value for a range is a mean over photon energy.", "r²SCAN puts the filled d bands of Ag too high, so any transitions from them begin too low, in a true metal by some tenths of an eV. r²SCAN misplaces the f levels of La, so the transitions from or to them are unreliable.", "The lowest plasmon is taken as the first energy at which ε₁ rises through zero with an ε₂ under 2, or under 5 if that zero is sharp. The strongest peak of energy loss can lie far higher. Over 8 eV ε₁ often grazes zero, so the plasmon can be many eV wide, and another zero could have counted. Its energy hasn't been tested against measurement."], "values": {"unscreened_plasma_energy_of_free_electrons_eV": 4.87, "least_unscreened_plasma_energy_over_polarisations_eV": 4.79, "polarisation_of_plasmon_and_onset": "none, as they are those of the mean ε", "lowest_plasmon_eV": 8.9, "interband_onset_eV": null, "reflectance_percent": {"450 nm": 64, "550 nm": 66, "633 nm": 69, "650 nm": 70}, "permittivity_at_633_nm": {"ε1": -12, "ε2": 14}, "interband_ε2": {"0.5 eV": 99, "0.75 eV": 64, "1 eV": 45, "1.25 eV": 27, "1.5 eV": 22, "2 eV": 14, "3 eV": 5.6, "5 eV": 6.2}, "plasmonic_quality_−ε1/ε2_at_633_nm": 0.82, "colour_CIELAB": {"L*": 86, "a*": 0, "b*": 3, "C*": 3}, "sunlight_absorbed_by_an_opaque_piece_percent": 30, "daylight_through_a_10_nm_film_percent": 30, "width_of_hyperbolic_range_eV": 0.0, "absorption_of_a_small_sphere_in_water_um2_per_um3": {"400 to 700 nm": 26, "700 to 1350 nm": 4.0}, "mean_interband_ε2_from_800_to_2500_nm": 48}, "structure": {"cell": {"a": 4.423, "c": 8.941}, "sites": [["La", "1a", 0, 0, 0], ["Ag", "1b", 0, 0, 0.5], ["Ag", "1d", 0.5, 0.5, 0.5], ["Ag", "4i", 0, 0.5, 0.2968], ["Ga", "2h", 0.5, 0.5, 0.1377]], "relaxed_in": "r²SCAN", "starting_structure": "a calculated one from the Alexandria database"}, "ground_state": {"method": "r²SCAN", "program": "dft", "energy_above_hull_meV_per_atom": 37, "magnetic_order": "none"}, "notes_on_the_results": {"notes": ["The free electrons' plasma energy is 4.87 eV (4.8 across c and 5.0 along c). With the transitions between bands, the lowest plasmon lies at 8.90 eV, where the mean ε₁ rises through zero and ε₂, with the free electrons' part, is 1.9.", "The mean ε₂ of the transitions between bands is already over 1 at 0.3 eV, the lowest energy that is looked at, so no onset is given. A clear window, in which it stays under 1 just above the plasmon, is looked for only where the plasmon lies under 5 eV.", "At 633 nm, by axis, ε is −9.3 + 17i across c and −16 + 9.1i along c. Depending on the polarisation, it reflects 64% across c and 80% along c, a contrast of 16 points.", "Between 0.5 and 5 eV, a small sphere of it in water absorbs with its most prominent peak at 3.16 eV, where its cross-section for each volume is 65 μm² per μm³ and ε is −3.6 + 3.9i for the polarisation that absorbs most. The sphere's plasmon needs ε₁ near −3.5 and a small ε₂.", "From 3.82 eV to 3.99 eV, ε₁ is negative for one polarisation and positive for another. But to count as hyperbolic it has to be larger in size than ε₂ in both, and no such range is 0.05 eV wide. Within that stretch it comes nearest at 3.88 eV, where ε is −0.57 + 6.4i across c and 0.47 + 5.1i along c."]}, "run_times": {"this_property": ["r²SCAN single point with independent-particle optics (9 atoms, 384 k-points, 192-point k-mesh for the optics, 142 bands, k·p interpolation between the k-points): 99 s on 4 vCPUs (AMD EPYC)."]}}